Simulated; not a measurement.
{"material": "amorphous Al₀.₆Zr₀.₄O₁.₇ on Ge", "family": "amorphous insulators on silicon, germanium and other cubic channels", "design": {"channel": "Ge", "host": "Al", "guest": "Zr", "share": 0.4, "nitrogen": 0}, "what": "one periodic stack of amorphous Al₀.₆Zr₀.₄O₁.₇ and Ge(001), with two interfaces", "formula": "Al30Zr20Ge88O101", "method": "A stack is periodic, with two abrupt interfaces on Ge(001), and has no native oxide, interlayer, hydrogen or fixed charge. The insulator has just enough extra anions to take the electrons of the faces' cut bonds. The insulator was melted and quenched between the faces by the learned potential PET-MAD, with every mass set to 25 u, under restraints that keep the channel whole, its back bonds free of anions, the anions apart and the film unpolarised. Then r²SCAN relaxed it for up to about eight steps at one k-point, with the channel's inner planes held, and lined up the two sides by the potentials at their atoms. The insulator's edges are medians over 6 cells of the glass alone, which PET-MAD quenched and r²SCAN relaxed. They are from PBE0 with 1/ε∞ of exact exchange, in one snapshot of PET-MAD's zero-point and 300 K vibrations. The channel's edges are HSE06's at r²SCAN's lattice, with the valence edge raised as spin–orbit coupling raises r²SCAN's. The code is our DFT code, but for the channel's lattice and spin–orbit shift and the glass's ε∞, which are VASP's.", "check_against_measurements": {"summary": "This method failed its check, against internal photoemission from one group on 12 channels and photoemission from seven groups on silicon. Between channels, a change in the insulator's conduction edge over the channel's valence edge was 0.68 eV off (root mean square), where 0.5 was allowed and predicting no change gives 0.70. A change of insulator was 0.69 eV off for electrons, against 0.64, and 0.87 for holes, against 0.92. Without silica, both were about twice as far off as predicting no change. Against internal photoemission, the conduction edges of insulators other than silica lay 0.5 eV too low on silicon, on average, and 0.5 eV too high on germanium. Barriers for holes were 0.7 eV too high on average, and Al₂O₃'s and HfO₂'s on silicon 0.9 to 2.3 eV too high. Nine of the alloy channels weren't compared, SiGe among them. The channel's gap, which the barrier for electrons subtracts, is unchecked, as are the density, the permittivity and the bonds.", "properties": {}}, "caveats": ["The potential feels no long-range field, and it sets where the ions near the interface end up, and so the interface's dipole. Melting eight pairs again in r²SCAN moved their mean barriers by up to 0.7 eV, and the standard errors leave that out.", "A stack has a gap if r²SCAN gives it over 0.3 eV at its one k-point. The others are averaged in, and the mean is unsound if they are the majority.", "By our own rule, a cell is partly crystallised if its cations' strongest Bragg peak is over half a perfect crystal's. Glassy ones have 0.15 to 0.4 of it, and some lie between.", "The hybrid's gaps of these glasses can miss those of real films by about 2 eV either way. Silica's is 9.9 eV against a measured 8.9 (Afanas'ev and Stesmans, 2000)."], "against_photoemission": "This very pair wasn't compared. In the check's Al₂O₃ on Ge, the insulator's conduction edge over the channel's valence edge is 0.58 eV above one group's measured value, and the barrier for holes is 0.48 eV above what follows from that group's gap of the insulator. This design may miss by another amount.", "this_stack": {"electron_barrier_ev": 2.681, "hole_barrier_ev": 3.338, "r2scan_gap_at_one_k_point_ev": 0.412}, "mean_of_all_stacks": {"electron_barrier_ev": 2.967, "hole_barrier_ev": 3.052, "percent_with_a_gap": 90.0}, "partly_crystallised": false, "strongest_bragg_peak_of_the_cations": 0.215, "mean_atom_of_the_channel_faces": {"bonds_to_insulator_anions": 2.0, "bonds_to_insulator_cations": 0.0, "bonds_along_the_face": 0.0, "share_with_under_four_bonds": 0.062}, "largest_force_left_ev_angstrom": 0.085, "quench_ps": 13.8, "structure_from_learned_potential": {"lattice_angstrom": [[11.361, 0.0, 0.0], [0.0, 11.361, 0.0], [0.0, 0.0, 31.355]], "sites_fractional": [["Ge", 0.9905, 0.9748, 0.4565], ["Ge", 0.26, 0.2767, 0.4541], ["Ge", 0.9732, 0.477, 0.4515], ["Ge", 0.2824, 0.7807, 0.4533], ["Ge", 0.4962, 0.9882, 0.4616], ["Ge", 0.7723, 0.2707, 0.4462], ["Ge", 0.4805, 0.4736, 0.4528], ["Ge", 0.7632, 0.7774, 0.462], ["Ge", 0.1235, 0.3802, 0.4065], ["Ge", 0.3757, 0.1259, 0.4136], ["Ge", 0.1339, 0.8797, 0.4077], ["Ge", 0.3769, 0.6251, 0.4104], ["Ge", 0.6249, 0.3765, 0.4051], ["Ge", 0.8873, 0.1217, 0.4088], ["Ge", 0.63, 0.8825, 0.4113], ["Ge", 0.8662, 0.6298, 0.4121], ["Ge", 0.004, 0.249, 0.3625], ["Ge", 0.2532, 0.007, 0.3633], ["Ge", 0.0012, 0.7494, 0.3653], ["Ge", 0.2507, 0.5052, 0.3632], ["Ge", 0.4991, 0.2456, 0.3638], ["Ge", 0.7539, 0.0039, 0.3639], ["Ge", 0.5041, 0.7519, 0.3653], ["Ge", 0.7489, 0.5068, 0.3629], ["Ge", 0.125, 0.125, 0.317], ["Ge", 0.375, 0.375, 0.317], ["Ge", 0.125, 0.625, 0.317], ["Ge", 0.375, 0.875, 0.317], ["Ge", 0.625, 0.125, 0.317], ["Ge", 0.875, 0.375, 0.317], ["Ge", 0.625, 0.625, 0.317], ["Ge", 0.875, 0.875, 0.317], ["Ge", 0.0, 0.0, 0.2717], ["Ge", 0.25, 0.25, 0.2717], ["Ge", 0.0, 0.5, 0.2717], ["Ge", 0.25, 0.75, 0.2717], ["Ge", 0.5, 0.0, 0.2717], ["Ge", 0.75, 0.25, 0.2717], ["Ge", 0.5, 0.5, 0.2717], ["Ge", 0.75, 0.75, 0.2717], ["Ge", 0.125, 0.375, 0.2265], ["Ge", 0.375, 0.125, 0.2265], ["Ge", 0.125, 0.875, 0.2265], ["Ge", 0.375, 0.625, 0.2265], ["Ge", 0.625, 0.375, 0.2265], ["Ge", 0.875, 0.125, 0.2265], ["Ge", 0.625, 0.875, 0.2265], ["Ge", 0.875, 0.625, 0.2265], ["Ge", 0.0, 0.25, 0.1812], ["Ge", 0.25, 0.0, 0.1812], ["Ge", 0.0, 0.75, 0.1812], ["Ge", 0.25, 0.5, 0.1812], ["Ge", 0.5, 0.25, 0.1812], ["Ge", 0.75, 0.0, 0.1812], ["Ge", 0.5, 0.75, 0.1812], ["Ge", 0.75, 0.5, 0.1812], ["Ge", 0.125, 0.125, 0.1359], ["Ge", 0.375, 0.375, 0.1359], ["Ge", 0.125, 0.625, 0.1359], ["Ge", 0.375, 0.875, 0.1359], ["Ge", 0.625, 0.125, 0.1359], ["Ge", 0.875, 0.375, 0.1359], ["Ge", 0.625, 0.625, 0.1359], ["Ge", 0.875, 0.875, 0.1359], ["Ge", 0.0004, 0.9992, 0.0905], ["Ge", 0.2487, 0.2539, 0.09], ["Ge", 0.9965, 0.5045, 0.0908], ["Ge", 0.2496, 0.75, 0.091], ["Ge", 0.5038, 0.997, 0.0897], ["Ge", 0.7427, 0.2582, 0.0913], ["Ge", 0.5047, 0.4973, 0.0891], ["Ge", 0.7499, 0.7468, 0.0871], ["Ge", 0.1276, 0.3897, 0.0468], ["Ge", 0.3815, 0.1307, 0.0478], ["Ge", 0.1238, 0.8713, 0.0454], ["Ge", 0.3793, 0.6282, 0.0478], ["Ge", 0.6343, 0.3852, 0.0405], ["Ge", 0.8663, 0.1277, 0.0513], ["Ge", 0.6271, 0.8759, 0.0406], ["Ge", 0.8659, 0.6088, 0.0412], ["Ge", 0.0093, 0.2403, 0.0117], ["Ge", 0.2679, 0.9903, 0.0058], ["Ge", 0.9771, 0.7625, 0.0027], ["Ge", 0.2446, 0.5259, 0.0009], ["Ge", 0.5197, 0.2357, 0.0004], ["Ge", 0.7417, 0.0263, 0.0001], ["Ge", 0.4734, 0.767, 0.9983], ["Ge", 0.7291, 0.5188, 0.9824], ["O", 0.9112, 0.6042, 0.819], ["O", 0.8873, 0.4126, 0.8552], ["Al", 0.576, 0.7616, 0.9069], ["O", 0.7978, 0.0407, 0.948], ["Al", 0.2731, 0.9634, 0.5895], ["O", 0.4396, 0.1185, 0.612], ["O", 0.6708, 0.2288, 0.6455], ["Zr", 0.0683, 0.6245, 0.6923], ["O", 0.7996, 0.4693, 0.6778], ["O", 0.15, 0.627, 0.5677], ["O", 0.6177, 0.9667, 0.8272], ["O", 0.5736, 0.2804, 0.5579], ["Al", 0.0017, 0.0794, 0.6736], ["O", 0.085, 0.3216, 0.7511], ["O", 0.2188, 0.1576, 0.7205], ["O", 0.8616, 0.9266, 0.8614], ["O", 0.4242, 0.538, 0.7952], ["O", 0.7011, 0.7615, 0.5151], ["Al", 0.2394, 0.7508, 0.5478], ["O", 0.7018, 0.2469, 0.8923], ["Zr", 0.0519, 0.5006, 0.8425], ["O", 0.8557, 0.3177, 0.6174], ["O", 0.4607, 0.333, 0.6437], ["O", 0.6955, 0.4485, 0.5883], ["O", 0.5065, 0.6978, 0.9501], ["O", 0.0934, 0.7829, 0.7303], ["Al", 0.7876, 0.5006, 0.8171], ["Al", 0.7732, 0.9495, 0.8162], ["O", 0.0538, 0.9406, 0.6597], ["Zr", 0.1066, 0.1366, 0.9311], ["O", 0.5287, 0.8288, 0.772], ["Zr", 0.709, 0.5515, 0.7227], ["O", 0.3485, 0.6349, 0.5345], ["O", 0.7191, 0.7972, 0.9174], ["O", 0.0418, 0.0216, 0.505], ["O", 0.5959, 0.3893, 0.725], ["O", 0.0682, 0.4576, 0.6561], ["Al", 0.7762, 0.7907, 0.569], ["O", 0.3484, 0.2714, 0.7866], ["Zr", 0.5915, 0.7274, 0.6449], ["Al", 0.8354, 0.0819, 0.7473], ["O", 0.6207, 0.8414, 0.584], ["O", 0.0062, 0.1598, 0.5748], ["O", 0.1898, 0.3893, 0.8287], ["Al", 0.538, 0.0919, 0.8074], ["O", 0.2766, 0.9577, 0.645], ["Al", 0.1221, 0.6782, 0.9264], ["O", 0.9828, 0.262, 0.9559], ["O", 0.3642, 0.8716, 0.9782], ["Al", 0.1158, 0.128, 0.5333], ["O", 0.1709, 0.647, 0.9781], ["O", 0.2328, 0.0417, 0.8708], ["O", 0.0753, 0.8641, 0.8192], ["Al", 0.3641, 0.1835, 0.7379], ["Al", 0.4043, 0.9747, 0.6749], ["O", 0.1519, 0.8653, 0.5759], ["Zr", 0.2777, 0.213, 0.8439], ["O", 0.9533, 0.6634, 0.6437], ["O", 0.1901, 0.5183, 0.7265], ["O", 0.1761, 0.2242, 0.4956], ["Al", 0.4816, 0.4242, 0.6884], ["Zr", 0.3111, 0.92, 0.9064], ["O", 0.8701, 0.3716, 0.4728], ["O", 0.6414, 0.4623, 0.8432], ["O", 0.0356, 0.9794, 0.9111], ["Al", 0.8237, 0.2369, 0.6659], ["O", 0.4206, 0.8488, 0.4771], ["O", 0.3408, 0.8399, 0.8161], ["O", 0.1611, 0.7392, 0.6541], ["O", 0.9587, 0.4755, 0.576], ["O", 0.5536, 0.7022, 0.8533], ["O", 0.6127, 0.1153, 0.992], ["Al", 0.5583, 0.579, 0.8181], ["O", 0.6797, 0.6085, 0.785], ["Zr", 0.3356, 0.256, 0.5931], ["Zr", 0.9689, 0.7363, 0.7785], ["O", 0.9911, 0.1852, 0.8802], ["Zr", 0.2876, 0.4467, 0.7769], ["Al", 0.1804, 0.867, 0.6859], ["Al", 0.694, 0.303, 0.7548], ["Al", 0.8725, 0.0722, 0.5897], ["Al", 0.5225, 0.1916, 0.6508], ["O", 0.5126, 0.8698, 0.6657], ["O", 0.1884, 0.7787, 0.4962], ["O", 0.2136, 0.2713, 0.6357], ["Al", 0.7094, 0.2878, 0.5933], ["O", 0.379, 0.4276, 0.5737], ["O", 0.9212, 0.6265, 0.7324], ["O", 0.6895, 0.7323, 0.7049], ["O", 0.5446, 0.5676, 0.679], ["O", 0.4759, 0.8804, 0.8882], ["O", 0.2572, 0.0361, 0.9513], ["O", 0.3649, 0.8523, 0.5656], ["Al", 0.3878, 0.901, 0.7652], ["O", 0.086, 0.5536, 0.898], ["O", 0.7493, 0.1451, 0.5666], ["O", 0.3524, 0.3628, 0.7162], ["O", 0.542, 0.0279, 0.5138], ["O", 0.4568, 0.1512, 0.8508], ["O", 0.525, 0.6375, 0.5878], ["O", 0.6207, 0.2231, 0.7968], ["Al", 0.1987, 0.7743, 0.8314], ["Al", 0.508, 0.8405, 0.8313], ["O", 0.0414, 0.5465, 0.4939], ["Al", 0.0105, 0.593, 0.5448], ["O", 0.2306, 0.2542, 0.9078], ["O", 0.9864, 0.0755, 0.7306], ["O", 0.0131, 0.2364, 0.6695], ["Al", 0.0975, 0.1689, 0.7557], ["O", 0.4211, 0.0534, 0.7729], ["O", 0.4559, 0.1189, 0.6955], ["Zr", 0.8642, 0.889, 0.9257], ["Zr", 0.5416, 0.4752, 0.5583], ["O", 0.2127, 0.7721, 0.8907], ["O", 0.3128, 0.9009, 0.7178], ["O", 0.7138, 0.9875, 0.7452], ["O", 0.3686, 0.3788, 0.4765], ["Zr", 0.0165, 0.0253, 0.8462], ["O", 0.1317, 0.1328, 0.8082], ["O", 0.3072, 0.4551, 0.9582], ["O", 0.8093, 0.4222, 0.9493], ["O", 0.4677, 0.2681, 0.9494], ["O", 0.8775, 0.8777, 0.4742], ["O", 0.8676, 0.0707, 0.8025], ["O", 0.6812, 0.1971, 0.4811], ["O", 0.8714, 0.9145, 0.5875], ["O", 0.7459, 0.6856, 0.6139], ["O", 0.4086, 0.3658, 0.8744], ["O", 0.8641, 0.0895, 0.647], ["O", 0.8058, 0.8209, 0.7839], ["Zr", 0.8394, 0.5306, 0.6208], ["Zr", 0.5675, 0.301, 0.8594], ["O", 0.115, 0.1287, 0.9983], ["O", 0.7865, 0.2136, 0.7223], ["O", 0.9943, 0.7537, 0.9443], ["Al", 0.6767, 0.8359, 0.7468], ["Al", 0.3505, 0.3433, 0.9259], ["Zr", 0.0181, 0.8059, 0.6113], ["Zr", 0.5084, 0.7718, 0.5436], ["Zr", 0.0437, 0.3301, 0.6052], ["Al", 0.2576, 0.5125, 0.5548], ["O", 0.1438, 0.6388, 0.8116], ["O", 0.9205, 0.7121, 0.5598], ["O", 0.8714, 0.8753, 0.9951], ["O", 0.2442, 0.1014, 0.5652], ["Al", 0.6279, 0.1519, 0.5296], ["O", 0.5595, 0.526, 0.498], ["O", 0.1732, 0.3788, 0.5637], ["Zr", 0.861, 0.3027, 0.905], ["Zr", 0.1626, 0.3468, 0.6951], ["O", 0.7857, 0.4178, 0.7699]]}, "structure_after_r2scan": {"lattice_angstrom": [[11.361, 0.0, 0.0], [0.0, 11.361, 0.0], [0.0, 0.0, 31.355]], "sites_fractional": [["Ge", 0.9901, 0.9697, 0.4528], ["Ge", 0.2609, 0.2701, 0.4522], ["Ge", 0.9765, 0.4694, 0.4496], ["Ge", 0.2817, 0.7748, 0.4512], ["Ge", 0.4967, 0.9783, 0.4585], ["Ge", 0.7733, 0.2661, 0.4439], ["Ge", 0.4811, 0.4693, 0.451], ["Ge", 0.7651, 0.7704, 0.4589], ["Ge", 0.1256, 0.3745, 0.4053], ["Ge", 0.3762, 0.1199, 0.4132], ["Ge", 0.1351, 0.875, 0.4061], ["Ge", 0.3768, 0.6201, 0.4096], ["Ge", 0.6258, 0.3733, 0.4041], ["Ge", 0.8874, 0.1183, 0.4073], ["Ge", 0.6313, 0.8768, 0.4096], ["Ge", 0.8697, 0.6233, 0.4116], ["Ge", 0.0029, 0.2471, 0.3611], ["Ge", 0.2525, 0.0052, 0.3622], ["Ge", 0.0002, 0.7469, 0.3641], ["Ge", 0.2499, 0.5027, 0.362], ["Ge", 0.4978, 0.2435, 0.3631], ["Ge", 0.7529, 0.0019, 0.3626], ["Ge", 0.5025, 0.7495, 0.3641], ["Ge", 0.7486, 0.5052, 0.3619], ["Ge", 0.125, 0.125, 0.317], ["Ge", 0.375, 0.375, 0.317], ["Ge", 0.125, 0.625, 0.317], ["Ge", 0.375, 0.875, 0.317], ["Ge", 0.625, 0.125, 0.317], ["Ge", 0.875, 0.375, 0.317], ["Ge", 0.625, 0.625, 0.317], ["Ge", 0.875, 0.875, 0.317], ["Ge", 0.0, 0.0, 0.2717], ["Ge", 0.25, 0.25, 0.2717], ["Ge", 0.0, 0.5, 0.2717], ["Ge", 0.25, 0.75, 0.2717], ["Ge", 0.5, 0.0, 0.2717], ["Ge", 0.75, 0.25, 0.2717], ["Ge", 0.5, 0.5, 0.2717], ["Ge", 0.75, 0.75, 0.2717], ["Ge", 0.125, 0.375, 0.2265], ["Ge", 0.375, 0.125, 0.2265], ["Ge", 0.125, 0.875, 0.2265], ["Ge", 0.375, 0.625, 0.2265], ["Ge", 0.625, 0.375, 0.2265], ["Ge", 0.875, 0.125, 0.2265], ["Ge", 0.625, 0.875, 0.2265], ["Ge", 0.875, 0.625, 0.2265], ["Ge", 0.0, 0.25, 0.1812], ["Ge", 0.25, 0.0, 0.1812], ["Ge", 0.0, 0.75, 0.1812], ["Ge", 0.25, 0.5, 0.1812], ["Ge", 0.5, 0.25, 0.1812], ["Ge", 0.75, 0.0, 0.1812], ["Ge", 0.5, 0.75, 0.1812], ["Ge", 0.75, 0.5, 0.1812], ["Ge", 0.125, 0.125, 0.1359], ["Ge", 0.375, 0.375, 0.1359], ["Ge", 0.125, 0.625, 0.1359], ["Ge", 0.375, 0.875, 0.1359], ["Ge", 0.625, 0.125, 0.1359], ["Ge", 0.875, 0.375, 0.1359], ["Ge", 0.625, 0.625, 0.1359], ["Ge", 0.875, 0.875, 0.1359], ["Ge", 0.0007, 0.997, 0.0908], ["Ge", 0.2488, 0.2544, 0.0909], ["Ge", 0.0007, 0.4986, 0.0906], ["Ge", 0.2519, 0.7469, 0.0909], ["Ge", 0.5046, 0.9947, 0.0896], ["Ge", 0.747, 0.2535, 0.0912], ["Ge", 0.5016, 0.5005, 0.0903], ["Ge", 0.7457, 0.7498, 0.0869], ["Ge", 0.1303, 0.3849, 0.0441], ["Ge", 0.3794, 0.1286, 0.0489], ["Ge", 0.1248, 0.8667, 0.0456], ["Ge", 0.3776, 0.6243, 0.0459], ["Ge", 0.6162, 0.371, 0.0428], ["Ge", 0.8657, 0.1206, 0.049], ["Ge", 0.6225, 0.8746, 0.0378], ["Ge", 0.8759, 0.6189, 0.0428], ["Ge", 0.0086, 0.236, 0.0108], ["Ge", 0.2387, 0.0157, 0.009], ["Ge", 0.9833, 0.7628, 0.0008], ["Ge", 0.2472, 0.5198, 0.998], ["Ge", 0.5114, 0.226, 0.9987], ["Ge", 0.7385, 0.0233, 0.9978], ["Ge", 0.4746, 0.7553, 0.9953], ["Ge", 0.7652, 0.472, 0.9997], ["O", 0.9115, 0.5832, 0.8154], ["O", 0.8871, 0.3981, 0.8546], ["Al", 0.5801, 0.7395, 0.9065], ["O", 0.7934, 0.0311, 0.9452], ["Al", 0.2957, 0.9656, 0.5891], ["O", 0.4281, 0.0916, 0.6053], ["O", 0.6647, 0.1997, 0.6408], ["Zr", 0.0792, 0.6062, 0.6901], ["O", 0.796, 0.4672, 0.6779], ["O", 0.1495, 0.6206, 0.5665], ["O", 0.6188, 0.9457, 0.8261], ["O", 0.5763, 0.2655, 0.556], ["Al", 0.0045, 0.0575, 0.6707], ["O", 0.0845, 0.2952, 0.7484], ["O", 0.22, 0.129, 0.7192], ["O", 0.864, 0.9103, 0.8601], ["O", 0.4296, 0.5158, 0.7916], ["O", 0.7041, 0.7514, 0.5121], ["Al", 0.2432, 0.748, 0.5463], ["O", 0.7041, 0.2359, 0.8918], ["Zr", 0.0527, 0.4885, 0.8408], ["O", 0.8535, 0.3002, 0.6199], ["O", 0.4586, 0.3054, 0.6385], ["O", 0.7003, 0.4325, 0.5871], ["O", 0.5296, 0.6712, 0.9526], ["O", 0.1008, 0.7687, 0.7276], ["Al", 0.7876, 0.4822, 0.8141], ["Al", 0.7749, 0.9265, 0.815], ["O", 0.0559, 0.9189, 0.657], ["Zr", 0.1096, 0.1253, 0.9278], ["O", 0.5323, 0.8035, 0.7719], ["Zr", 0.6887, 0.5241, 0.7211], ["O", 0.3485, 0.6296, 0.5344], ["O", 0.7221, 0.7825, 0.9148], ["O", 0.0409, 0.0147, 0.5017], ["O", 0.5919, 0.3554, 0.7207], ["O", 0.0674, 0.4373, 0.6553], ["Al", 0.7795, 0.7754, 0.5667], ["O", 0.3488, 0.2464, 0.7846], ["Zr", 0.5929, 0.7058, 0.6424], ["Al", 0.8355, 0.055, 0.7445], ["O", 0.6235, 0.8223, 0.5818], ["O", 0.0064, 0.1476, 0.5721], ["O", 0.1906, 0.3772, 0.8251], ["Al", 0.5376, 0.0704, 0.8066], ["O", 0.2801, 0.9405, 0.6442], ["Al", 0.121, 0.6675, 0.9252], ["O", 0.9863, 0.2497, 0.9544], ["O", 0.3662, 0.846, 0.9703], ["Al", 0.1158, 0.1186, 0.5303], ["O", 0.1652, 0.6391, 0.9777], ["O", 0.2296, 0.0326, 0.8735], ["O", 0.08, 0.8563, 0.8179], ["Al", 0.3652, 0.1594, 0.7351], ["Al", 0.4061, 0.9478, 0.6751], ["O", 0.1623, 0.8606, 0.5755], ["Zr", 0.2771, 0.1947, 0.8427], ["O", 0.9619, 0.6472, 0.642], ["O", 0.198, 0.495, 0.7246], ["O", 0.1754, 0.22, 0.4939], ["Al", 0.4781, 0.3932, 0.6842], ["Zr", 0.3176, 0.9033, 0.9103], ["O", 0.8709, 0.3665, 0.4705], ["O", 0.6423, 0.4419, 0.8413], ["O", 0.0323, 0.9708, 0.9104], ["Al", 0.812, 0.2049, 0.6631], ["O", 0.4224, 0.8389, 0.4736], ["O", 0.3437, 0.8219, 0.8152], ["O", 0.1709, 0.7206, 0.6514], ["O", 0.9591, 0.4579, 0.5754], ["O", 0.5547, 0.6799, 0.853], ["O", 0.6197, 0.1232, 0.9875], ["Al", 0.5593, 0.5591, 0.817], ["O", 0.6796, 0.5901, 0.7834], ["Zr", 0.3312, 0.2478, 0.5885], ["Zr", 0.9788, 0.7186, 0.7762], ["O", 0.9893, 0.1745, 0.8782], ["Zr", 0.2938, 0.4219, 0.7738], ["Al", 0.185, 0.8486, 0.6835], ["Al", 0.692, 0.2765, 0.7527], ["Al", 0.8767, 0.0548, 0.5858], ["Al", 0.5155, 0.1609, 0.6444], ["O", 0.5148, 0.8479, 0.6623], ["O", 0.1903, 0.7732, 0.4947], ["O", 0.217, 0.2586, 0.6331], ["Al", 0.7114, 0.2723, 0.5913], ["O", 0.3828, 0.4181, 0.5705], ["O", 0.9428, 0.6062, 0.7317], ["O", 0.6842, 0.7049, 0.7037], ["O", 0.537, 0.5389, 0.6772], ["O", 0.4779, 0.8569, 0.8882], ["O", 0.2585, 0.0283, 0.9526], ["O", 0.3742, 0.8467, 0.5626], ["Al", 0.3932, 0.8766, 0.7639], ["O", 0.0841, 0.5435, 0.8966], ["O", 0.7548, 0.1321, 0.5632], ["O", 0.3526, 0.3315, 0.7131], ["O", 0.545, 0.0189, 0.51], ["O", 0.4564, 0.1311, 0.8496], ["O", 0.5288, 0.619, 0.586], ["O", 0.6207, 0.2005, 0.7956], ["Al", 0.1999, 0.7653, 0.8318], ["Al", 0.5094, 0.819, 0.8313], ["O", 0.0459, 0.533, 0.4931], ["Al", 0.0118, 0.5755, 0.544], ["O", 0.228, 0.2487, 0.9053], ["O", 0.9859, 0.0533, 0.7276], ["O", 0.0242, 0.2109, 0.6656], ["Al", 0.0986, 0.143, 0.7537], ["O", 0.4264, 0.0301, 0.7701], ["O", 0.4552, 0.0946, 0.6914], ["Zr", 0.8622, 0.8789, 0.9247], ["Zr", 0.5479, 0.4595, 0.5562], ["O", 0.2128, 0.7616, 0.8905], ["O", 0.3192, 0.8735, 0.7166], ["O", 0.717, 0.9587, 0.7407], ["O", 0.37, 0.373, 0.4738], ["Zr", 0.0158, 0.0098, 0.8447], ["O", 0.1321, 0.1147, 0.807], ["O", 0.3051, 0.4581, 0.9523], ["O", 0.811, 0.4111, 0.9529], ["O", 0.4599, 0.264, 0.9485], ["O", 0.8761, 0.8741, 0.4703], ["O", 0.8663, 0.0489, 0.7998], ["O", 0.6822, 0.1928, 0.4789], ["O", 0.8771, 0.8982, 0.5834], ["O", 0.7499, 0.671, 0.6125], ["O", 0.41, 0.3504, 0.8711], ["O", 0.8666, 0.0671, 0.6437], ["O", 0.8092, 0.7984, 0.7832], ["Zr", 0.8438, 0.5185, 0.621], ["Zr", 0.5678, 0.282, 0.8579], ["O", 0.1159, 0.1214, 0.9971], ["O", 0.7838, 0.1875, 0.7195], ["O", 0.9942, 0.7456, 0.9428], ["Al", 0.6806, 0.8078, 0.7461], ["Al", 0.3473, 0.3396, 0.9224], ["Zr", 0.0289, 0.7886, 0.6076], ["Zr", 0.5109, 0.7549, 0.5407], ["Zr", 0.0436, 0.3135, 0.6045], ["Al", 0.2601, 0.5066, 0.5547], ["O", 0.1378, 0.6332, 0.8114], ["O", 0.9216, 0.6945, 0.558], ["O", 0.8721, 0.8698, 0.9938], ["O", 0.2432, 0.0941, 0.5617], ["Al", 0.6322, 0.14, 0.5265], ["O", 0.5574, 0.5227, 0.4972], ["O", 0.1767, 0.3709, 0.5638], ["Zr", 0.8636, 0.2882, 0.9038], ["Zr", 0.1616, 0.3226, 0.6934], ["O", 0.7771, 0.3955, 0.7676]]}, "definitions": "The barrier for holes is the channel's valence edge less the insulator's, and that for electrons is the insulator's conduction edge less the channel's. By our own rule, the glass's valence edge passes over one filled level for every 20 anions, which in oxides usually puts it 0.2 to 0.7 eV under the highest, and with nitrogen can put it further. Its conduction edge passes over up to as many empty levels that are spread over fewer than ten atoms.", "run_times": ["r²SCAN and HSE06 on the channel's crystal in our DFT code (8 atoms): 44 s on 16 vCPUs (Intel Xeon).", "melt, quench and vibrations of the glass with PET-MAD, 6 runs (108 atoms): 985 to 3,198 s each on 4 vCPUs (AMD EPYC, Intel Xeon).", "r²SCAN relaxation of the glass in our DFT code, 6 runs (108 atoms): 69 to 282 s each on 16 vCPUs (AMD EPYC, Intel Xeon).", "levels of the glass in our DFT code, once with HSE06 and twice with dielectric-dependent PBE0, 6 runs (108 atoms): 236 to 320 s each on 16 vCPUs (AMD EPYC).", "melt and quench of the insulator on the channel with PET-MAD, 10 runs (239 atoms): 678 to 1,174 s each on 16 vCPUs (AMD EPYC, Intel Xeon).", "r²SCAN relaxation of the stack in our DFT code, 10 runs (239 atoms): 164 to 613 s each on 16 vCPUs (AMD EPYC, Intel Xeon)."]}